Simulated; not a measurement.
{"formula": "TiCuAl2", "space_group": "P4/mmm", "property": "relaxed structure and formation energy", "method": {"name": "r²SCAN", "program": "dft", "known_error": "On alloys and other crystals with few anions or none in our tests, it missed measured formation enthalpies by 0.05 eV per atom and volumes by 1.5% on average. Its competing phases and elements may have used one too. Put on one zero, their energies agreed within 0.13 meV per atom in nine of ten, but about one magnetic run in fifty ended in another state."}, "notes": ["A learned potential took the relaxation's first steps, and DFT finished it. No distortion of lower symmetry was looked for, except any that an order of spins or orbitals brings, so the crystal may be unstable against one.", "The hull is built from a list of measured and predicted phases of these elements, in the same method. Most of those were relaxed by a learned potential and then loosely by DFT, which in a few left the potential's cell as it was.", "In our tests the cohesive energies of 22 transition metals missed by 0.4 eV per atom on average, and a compound carries its elements' errors in proportion.", "The states at the Fermi level are averaged over about 0.1 eV.", "The formation energy is relative to ω-Ti (lower in r²SCAN than its usual form), fcc Cu and fcc Al.", "Our list of phases has no other structure of this formula, so none was compared."], "structure": {"cell": {"a": 3.925, "c": 3.752}, "sites": [["Ti", "1a", 0, 0, 0], ["Cu", "1c", 0.5, 0.5, 0], ["Al", "2e", 0, 0.5, 0.5]], "relaxed_in": "r²SCAN", "before_relaxation": {"source": "a calculated one, made by putting other elements into a structure from the Materials Project or the Crystallography Open Database and relaxing it with the learned potential PET-OMat", "space_group": "P4/mmm", "cell": {"a": 3.963, "c": 3.757}, "sites": [["Ti", "1a", 0, 0, 0], ["Cu", "1c", 0.5, 0.5, 0], ["Al", "2e", 0, 0.5, 0.5]]}}, "values": {"formation_energy_eV_per_atom": -0.41, "energy_above_hull_meV_per_atom": 0, "cohesive_energy_eV_per_atom": 4.35, "band_gap_eV": 0.0, "states_at_fermi_level_per_eV_per_atom": 0.43, "unenhanced_sommerfeld_coefficient_mJ_per_K2_per_mol_of_atoms": 1.01, "density_g_per_cm3": 4.75, "volume_Å3_per_atom": 14.45, "magnetic_order": "none", "dimensions_of_bonding": 3, "is_polar": false, "nearest_neighbours_Å": {"Cu–Al": 2.71, "Ti–Al": 2.71}, "neighbours": {"Ti": "8 Al at 2.71 Å and 4 Cu at 2.78 Å [cuboctahedron]", "Cu": "8 Al at 2.71 Å and 4 Ti at 2.78 Å [cuboctahedron]", "Al": "4 Ti at 2.71 Å, 4 Cu at 2.71 Å and 4 Al at 2.78 Å [cuboctahedron]"}, "shortest_distances_of_other_pairs_Å": {"Ti–Ti": 3.75, "Cu–Cu": 3.75}, "lowest_mixture_of_other_formulas": [{"formula": "Ti2CuAl5", "space_group": "P4/mmm", "share_of_atoms": 0.5, "formation_energy_eV_per_atom": -0.44, "structure_is_from": "our own calculations"}, {"formula": "TiCuAl", "space_group": "Cmcm", "share_of_atoms": 0.338, "formation_energy_eV_per_atom": -0.401, "structure_is_from": "our own calculations"}, {"formula": "TiCu6Al6", "space_group": "Immm", "share_of_atoms": 0.163, "formation_energy_eV_per_atom": -0.312, "structure_is_by_analogy": true}], "energy_above_that_mixture_meV_per_atom": -4}, "notes_on_the_results": {"notes": ["The relaxed crystal is itself among the listed phases, one from OQMD.", "No lower state came from starting with parallel or opposed spins."]}, "run_times": {"relaxation_and_ground_state": ["The learned potential PET-MAD, first guess at the structure, which DFT may not use (4 atoms): 10 s on 4 vCPUs (AMD EPYC).", "r²SCAN single point, 11 runs: from 6 s (4 atoms, 588 k-points, light settings) to 21 s (8 atoms, 300 k-points, spin-polarised, light settings) on 4 vCPUs (AMD EPYC), summing to 2.0 min.", "r²SCAN relaxation (4 atoms, 640 k-points, 5 steps): 11 s on 4 vCPUs (AMD EPYC).", "r²SCAN relaxation (4 atoms, 3,456 k-points, 5 steps): 12 s on 16 vCPUs (AMD EPYC).", "r²SCAN single point with band energies (4 atoms, 686 k-points, bands at 333 k-points): 10 s on 4 vCPUs (AMD EPYC).", "Together these used 13 vCPU-minutes."]}}